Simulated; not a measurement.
{"formula": "AgCu2PS4", "space_group": "I-42m", "property": "point defect", "of": {"defect": "Cu on Ag's site"}, "method": {"name": "r²SCAN supercell at one k-point, searched from several starting structures in PBEsol, corrected for its size, and set against HSE06's band edges", "program": "VASP 6.6.1, with our DFT code for the band edges and the permittivity, and pydefect 0.10.1 for the correction"}, "notes": ["Charges from +2 to −2 were calculated, in a supercell of 48 atoms whose images lie 10.0 Å apart. There, at one mean-value k-point, away from Γ, VASP relaxed 17 defect structures with PBEsol, and then, with r²SCAN, the best at each charge that the defect held. A relaxation stops, often at its first step in the second functional, once it is predicted to gain under 4 meV more in the first or 8 meV in the second, and that gain is counted. One that runs out of steps may have up to 50 meV left. The size correction (after Kumagai and Oba) uses a static permittivity of 9.8 to 10.0 by axis.", "The remaining notes are on the crystal's structure and ground state.", "r²SCAN puts Cu's and Ag's filled d levels too high, so such a compound's gap is typically 0.6 to 1.1 eV too narrow, and can close."], "caution": "Some of these results are doubtful; see the notes after them.", "structure": {"cell": {"a": 5.503, "c": 9.73}, "sites": [["Ag", "2a", 0, 0, 0], ["Cu", "4d", 0, 0.5, 0.25], ["P", "2b", 0, 0, 0.5], ["S", "8i", 0.2139, 0.2139, 0.3722]], "relaxed_in": "r²SCAN", "starting_structure": "a calculated one from the Alexandria database"}, "values": {"host_band_gap_eV": 2.53, "stable_charges": [0, -2], "transition_levels": [{"charges": "0/-2", "above_valence_band_eV": 2.37, "below_conduction_band_eV": 0.16}], "formation_energy_with_fermi_level_at_valence_band_top_eV": {"+2": 0.92, "+1": 0.43, "0": 0.21, "-1": 2.83, "-2": 4.95}, "formation_energy_with_fermi_level_in_mid_gap_eV": 0.21, "growth_for_these_energies": {"favours_the_defect": "most", "chemical_potentials_from_elements_at_0_K_eV": {"Cu": -0.28, "Ag": 0.0}, "in_equilibrium_with": ["solid Ag₃PS₄ from the Materials Project", "solid Cu₃PS₄ from the Materials Project"]}, "capture_of_a_carrier": {"charge_before": -2, "captures": "hole", "zero_phonon_line_eV": 2.12, "relaxation_energy_eV": 0.45, "mean_phonon_energy_meV": 31, "huang_rhys_factor": null, "classical_barrier_to_nonradiative_capture_eV": 1.58, "emission_peak_if_radiative_eV": 1.68, "emission_width_at_300_K_eV": 0.38}}, "ground_state": {"method": "r²SCAN", "program": "our DFT code", "energy_above_hull_meV_per_atom": 0, "magnetic_order": "none"}, "notes_on_the_results": {"notes": ["Aligned by the mean electrostatic potential, HSE06's valence-band top lies 0.70 eV below r²SCAN's, and its conduction-band bottom 0.19 eV above r²SCAN's, whose gap is 1.64 eV with the supercell's settings. Unless it is said below, a deep level stays put while those edges move, so its depth changes by that edge's shift.", "The level (0/−2) takes more than one electron at once (negative U), and there the charge −1 lies 0.25 eV higher. No positive state was found to be stable in the gap (though the crossing (+1/0) lies only 0.22 eV inside the valence band).", "At a charge of 0, it has 4 S at 2.38 Å, where Ag had 4 S at 2.55 Å. At a charge of −2, it has 3 S at 2.15 to 2.24 Å, where Ag had 4 S at 2.55 Å (of which 1 S is now 3.20 Å away), and lies 0.8 Å off the site.", "At a charge of −2 the defect can capture a hole from the valence-band top, which frees 2.12 eV. The atoms then move, by 8.9 amu^½ Å in mass-weighted distance, and give 0.45 eV to phonons, so the emission peaks at 1.68 eV. Of that relaxation, 0.06 eV is the correction for the cell's size, mostly for the ions' polarisation beyond it. The motion and its forces are only those within the cell. By the forces that set off that motion, the phonons' mean energy is 31 meV, and so the Huang–Rhys factor is 14. That makes the band 0.28 eV wide at half its height in the cold, and 0.38 eV at 300 K. The two states' parabolas cross 1.6 eV up, which is the classical barrier to capture without light. Any error in HSE06's gap passes into these energies. This capture is at the level (−1/−2), 2.12 eV above the valence-band top and 0.41 eV below the conduction-band bottom. That isn't among the levels above, since the state at a charge of −1 misses being stable by 0.25 eV where it comes nearest. In that state, with one unpaired electron and 62% of the atoms' spin on two P and four S, it has 4 S at 2.25 to 2.41 Å, where Ag had 4 S at 2.55 Å. Stiff modes rule the phonons' mean energy, and far softer ones the atoms' motion, so that Huang–Rhys factor can't be trusted. This isn't the light of a transition within Cu's own d or f shells, which wasn't calculated. In our tests in GaN, this method's emission peaks were 0.15 to 0.9 eV too low.", "Where Cu has a partly filled d or f shell, its levels are less sure, since r²SCAN misplaces such a shell. That near the conduction-band bottom, and at so high a charge, (0/−2) may not lie in the gap at all, given the error of the correction for the cell's size.", "With the Fermi level less than 0.06 eV below the conduction-band bottom its energy is below zero, so it would form until it had pushed the Fermi level back.", "At a charge of +2 and +1, where it isn't stable, the last carriers may be the band's own, which only so small a cell holds near the defect. The level (0/−2) lies inside r²SCAN's own conduction band, and would leave the gap if it moved with that edge to HSE06's. An electron that might trap itself beside it wasn't sought. Only the nearest neighbours are listed, so longer bonds may be left out. HSE06 often makes so wide a gap too narrow, by a few tenths of an eV or, in the widest, by over 2 eV, so levels may lie further from one edge or both than is given, and one just inside the true gap may be missed. The edges' error also passes into the formation energies of charged states, and of those with a shallow or localised carrier.", "Another form of this crystal is 2 meV per atom lower, so this one may be unstable to a distortion that this supercell can't hold."], "on_the_method": {"known_error": "This sort of defect wasn't checked systematically, but donors' levels deeper than 0.1 eV were 0.4 eV from measured ones on average, and anion vacancies' 0.6 eV; formation energies were 0.5 eV off for Schottky and Frenkel pairs, nearly all in halides, and a like calculation of neutral oxygen vacancies was 0.8 eV off."}}, "run_times": {"this_property": ["Our DFT code, r²SCAN single point (8 atoms, 75 k-points): 4 s on 4 vCPUs (AMD EPYC).", "Our DFT code, HSE06 single point with band energies (8 atoms, 75 k-points, bands at 3 k-points): 39 s on 16 vCPUs (AMD EPYC).", "Our DFT code, r²SCAN single point with band energies (8 atoms, 147 k-points, bands at 4 k-points): 10 s on 4 vCPUs (AMD EPYC).", "Our DFT code, r²SCAN DFPT Γ-point phonons, permittivity and Born charges with their ground state (8 atoms, 5×5×5 k-mesh, further k-points of its own for the field's response): 34 s on 16 vCPUs (AMD EPYC).", "pydefect, finite-size charge corrections, 20 runs: 2 to 6 s each on 4 vCPUs (AMD EPYC), summing to 56 s.", "Its runs, timed or not, include those on the perfect crystal, and any on an element, but not those behind its hull of competing phases."]}}